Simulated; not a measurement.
{"formula": "Ba2TbRuO6", "space_group": "Fm-3m", "property": "relaxed structure and formation energy", "method": {"name": "r²SCAN", "program": "our DFT code", "known_error": "On compounds of trivalent lanthanides with 4f in the core in our tests, it missed measured volumes by 1.5% and five formation enthalpies by 0.1 eV per atom on average. Its competing phases and elements may have used any of our builds. Put on one zero, their energies agreed within 0.13 meV per atom in nine of ten, but about one magnetic run in fifty ended in another state."}, "notes": ["A learned potential took the relaxation's first steps, and DFT finished it. No distortion of lower symmetry was looked for, except any that an order of spins or orbitals brings, so the crystal may be unstable against one.", "The hull is built from a list of measured and predicted phases of these elements, in the same method. Most of those were relaxed by a learned potential and then loosely by DFT, which in a few left the potential's cell as it was.", "The formation energy is relative to bcc Ba, hcp Tb (taken without spin, though weak 5d moments would lower that metal by about 20 meV per atom in r²SCAN with 4f frozen), hcp Ru and O₂ molecules.", "Our list of phases has no other structure of this formula, so none was compared.", "Tb is calculated as trivalent, with its 4f electrons held in the core, so their moment and levels are left out. Its PAW file is pslibrary's, regenerated with an added f projector that was set by agreement with VASP.", "Holding 4f in the core leaves false steps in formation energy from one lanthanide to the next. In our tests against measurement, and relative to La₂O₃, the sesquioxides in plain r²SCAN are bound too weakly by 0.4 eV for each Pr, 0.25 for Nd and 0.1 for Sm, and too strongly by up to 0.1 for Tb to Er and 0.2 for Tm. Gd's and Lu's, with 4f in the valence, are 0.15 and 0.2 too weak on that scale. The steps are smaller in alloys. The energy above the hull mostly cancels these steps. A frozen 4f shell overstates the lanthanides' contraction. In our r²SCAN tests against measured cells, insulators' volumes were typically 2% too large with Pr or Nd and 1 to 2% too small with Dy to Tm, against 0.5% too large with Y, La or Lu. Tb's filled 4f level can really lie above the anions' bands, and narrow the gap greatly. Tb₂O₃'s measured optical gap is 3.8 eV (quoted by Gillen et al., arXiv:1208.0503), while in our test HSE06 gave 5.1 with Tb's 4f shell frozen.", "Its gap is called direct or indirect in the zone of the magnetic cell, which is twice as large as the crystal's primitive cell and folds its bands.", "The calculation leaves out spin–orbit coupling, which is strong on Ru, and can change or remove the moments, and with them the order and any gap.", "r²SCAN can choose the wrong magnetic order, or give one to a crystal that really has none."], "caution": "Some of these results are doubtful; see the notes after them.", "values": {"formation_energy_eV_per_atom": -2.749, "energy_above_hull_meV_per_atom": 0, "band_gap_eV": 0.94, "gap_is_direct": false, "least_direct_gap_eV": 1.13, "density_g_per_cm3": 7.13, "volume_Å3_per_atom": 14.69, "magnetic_order_without_4f_moments": "antiferromagnetic", "kind_of_order_is_decided_in_this_method": true, "net_moment_without_4f_moments_μB_per_formula_unit": 0.0, "dimensions_of_bonding": 3, "is_polar": false, "nearest_neighbours_Å": {"Ru–O": 1.96, "Tb–O": 2.23, "Ba–O": 2.96}, "neighbours": {"Ba": "12 O at 2.96 Å [BaO₁₂ cuboctahedron]", "Tb": "6 O at 2.23 Å [TbO₆ octahedron]", "Ru": "6 O at 1.96 Å [RuO₆ octahedron]", "O": "1 Ru at 1.96 Å, 1 Tb at 2.23 Å and 4 Ba at 2.96 Å"}, "shortest_distances_of_other_pairs_Å": {"Ba–Tb": 3.63, "Ba–Ru": 3.63}, "lowest_mixture_of_other_formulas": [{"formula": "Ba3TbRu2O9", "space_group": "P6_3/mmc", "share_of_atoms": 0.375, "formation_energy_eV_per_atom": -2.517, "structure_is_from": "the Materials Project"}, {"formula": "Ba5Ru2O9(O2)", "space_group": "C2/c", "share_of_atoms": 0.225, "formation_energy_eV_per_atom": -2.271, "structure_is_from": "the Materials Project"}, {"formula": "Ba5Ru2O10", "space_group": "C222_1", "share_of_atoms": 0.212, "formation_energy_eV_per_atom": -2.357, "structure_is_by_analogy": true}, {"formula": "Tb2O3", "space_group": "Ia-3", "share_of_atoms": 0.188, "formation_energy_eV_per_atom": -3.871, "structure_is_from": "the Materials Project"}], "energy_above_that_mixture_meV_per_atom": -67}, "structure": {"cell": {"a": 8.376}, "sites": [["Ba", "8c", 0.25, 0.25, 0.25], ["Tb", "4a", 0, 0, 0], ["Ru", "4b", 0.5, 0.5, 0.5], ["O", "24e", 0.2665, 0, 0]], "relaxed_in": "r²SCAN", "before_relaxation": {"source": "a calculated one from the Alexandria database", "space_group": "Fm-3m", "cell": {"a": 8.465}, "sites": [["Ba", "8c", 0.25, 0.25, 0.25], ["Tb", "4a", 0, 0, 0], ["Ru", "4b", 0.5, 0.5, 0.5], ["O", "24e", 0.2655, 0, 0]]}}, "notes_on_the_results": {"notes": ["Through its 12 O, Ba shares faces with 6 Ba, 4 Tb and 4 Ru, and corners with 12 Ba. Through its 6 O, Tb shares faces with 8 Ba, and corners with 6 Ru. Through its 6 O, Ru shares faces with 8 Ba, and corners with 6 Tb.", "The Ba₅Ru₂O₁₀ in the mixture lies 10 meV per atom below a measured form, which is in space group P6_3/mmc (COD 4030644).", "The relaxed crystal is itself among the listed phases, one built by analogy with a form of Ba₂YRuO₆.", "Without a U, the gap in r²SCAN of a compound with moments on an open d shell can be several times too narrow."]}, "run_times": {"relaxation_and_ground_state": ["The learned potential PET-OMat, first guess at the structure, which DFT may not use (10 atoms): 13 s on 4 vCPUs (AMD EPYC).", "Our DFT code, r²SCAN single point, 10 runs: from 7 s (10 atoms, 5×5×5 k-mesh, light settings) to 23 s (20 atoms, 54 k-points, spin-polarised, light settings) on 4 vCPUs (Intel Xeon), summing to 2.5 min.", "Our DFT code, r²SCAN single point (20 atoms, 150 k-points, spin-polarised): 13 s on 16 vCPUs (Intel Xeon).", "Our DFT code, r²SCAN relaxation (10 atoms, 5×5×5 k-mesh, spin-polarised, 5 steps): 17 s on 4 vCPUs (Intel Xeon).", "Our DFT code, r²SCAN single point with band energies, 2 runs (20 atoms, 150 k-points, spin-polarised): 29 s (bands at 12 k-points) and 43 s (bands at 68 k-points) on 16 vCPUs (Intel Xeon).", "Together these used 35 vCPU-minutes."]}}